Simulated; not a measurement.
{"formula": "Sc4FePt3", "space_group": "P4/mmm", "property": "electric field gradients and quadrupole couplings", "method": {"name": "r²SCAN", "program": "dft", "known_error": "These runs use the DFT code's usual PAW data, as the ground state did."}, "notes": ["The gradients are for atoms at rest. Vzz is the tensor's principal value of largest size. A coupling is the size of eQVzz/h, for the isotope's tabulated quadrupole moment Q (Stone, IAEA, INDC(NDS)-0833, 2021). A site's number counts its element's sites in the structure's order.", "Spin–orbit coupling is left out, which can move the gradients at and beside Pt. In our tests it moved some heavy elements' by next to nothing, and Bi's in Bi₂Se₃ by over half.", "The gradients are those of the magnetic state, whose order, uneven filling of the orbitals or slight distortion can give a site a gradient or an asymmetry that the structure's symmetry forbids. Where it makes a site's atoms differ, the largest is given. An NQR line leaves out the hyperfine field of that order, which would split it.", "The remaining notes are on the crystal's structure and ground state.", "r²SCAN puts the magnetic metals Cr, Fe and Co too low in energy beside many of their compounds, so one that has been made can seem unstable, most of all where that element is among its competing phases.", "r²SCAN can give a metal moments that are too large, or that the real one lacks, and can choose the wrong order."], "caution": "Some of these results are doubtful; see the notes after them.", "values": {"sites": {"Sc1": {"Vzz_1e21_V_per_m2": 0.32, "asymmetry": 0.0, "isotope": "45Sc", "quadrupole_coupling_size_MHz": 1.72, "highest_NQR_line_MHz": 0.368}, "Sc2": {"Vzz_1e21_V_per_m2": 0.91, "asymmetry": 0.0, "isotope": "45Sc", "quadrupole_coupling_size_MHz": 4.83, "highest_NQR_line_MHz": 1.04}, "Fe": {"Vzz_1e21_V_per_m2": -0.84, "asymmetry": 0.0}, "Pt1": {"Vzz_1e21_V_per_m2": -6.0, "asymmetry": 0.0, "Vzz_axis": "along c"}, "Pt2": {"Vzz_1e21_V_per_m2": -7.5, "asymmetry": 0.0, "Vzz_axis": "along c"}}}, "structure": {"cell": {"a": 3.292, "c": 12.83}, "sites": [["Sc", "2g", 0, 0, 0.1213], ["Sc", "2g", 0, 0, 0.3734], ["Fe", "1c", 0.5, 0.5, 0], ["Pt", "1d", 0.5, 0.5, 0.5], ["Pt", "2h", 0.5, 0.5, 0.2514]], "relaxed_in": "r²SCAN", "starting_structure": "a guess, made by putting other elements into a known structure and scaling its cell"}, "ground_state": {"method": "r²SCAN", "program": "dft", "energy_above_hull_meV_per_atom": 78, "magnetic_order": "ferromagnetic"}, "notes_on_the_results": {"notes": ["At Pt2, a coarser mesh of k-points changes the gradient by 7%.", "By Löwdin's projections in the DFT code, Pt1's d orbitals hold 9.04 electrons, and dxy + dx²−y² − (dxz + dyz)/2 − dz² is +0.04, with z along the axis of Vzz; Pt2's d orbitals hold 9.05 electrons, and dxy + dx²−y² − (dxz + dyz)/2 − dz² is +0.03, with z along the axis of Vzz. These counts move charge from anions to cations, so they compare only between sites with like neighbours, and to about 0.03 electron. A positive imbalance makes Vzz more positive, but uneven p orbitals, which aren't counted, often outweigh it.", "The gradient at Pt1 and Pt2 is what is left of large parts that cancel.", "At Sc1, Sc2 and Fe, a coarser mesh of k-points may change the gradient by up to a quarter, or by 0.04 × 10²¹ V/m² where it is small.", "We haven't compared a gradient at Pt1 and Pt2 with measurement, so the known error doesn't cover it."]}, "run_times": {"this_property": ["r²SCAN single point with electric field gradients (8 atoms, 2,888 k-points, spin-polarised): 70 s on 16 vCPUs (Intel Xeon).", "r²SCAN single point with electric field gradients on a coarser k-mesh as a check (8 atoms, 1,350 k-points, spin-polarised): 6.4 min on 4 vCPUs (Intel Xeon).", "r²SCAN single point (8 atoms, 968 k-points, spin-polarised): 49 s on 16 vCPUs (AMD EPYC).", "Together these used 57 vCPU-minutes."]}}